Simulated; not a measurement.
{"step": "CH3OH* → CH2OH* + H*", "covered_by": "(MeCp)*, 3 in the cell, or 1.9 a nm²", "abbreviations": {"MeCp": "methylcyclopentadienyl, C6H7"}, "face": "Ir(111)", "about": "Part of a network of reactions for the thermal atomic layer deposition of Ir on itself. The slab was cut from the crystal at rev-vdW-DF2's lattice (a = 3.859 Å), and is 11.1 Å thick, with its lowest 67% of atoms held. In rev-vdW-DF2's tests of this slab with Cl, CO and an adatom, a finer k-mesh than the energies' moved an energy of adsorption by up to 0.02 eV (1.0%), a wider cell (where the site was the same) by 0.05 eV (2.3%), and more held layers by 0.06 eV (2.9%), where the percentages are of those energies' mean size.", "method": "Plane-wave PAW DFT in our DFT code. rev-vdW-DF2 made the structures and vibrations, from starts that learned potentials proposed, and r²SCAN+rVV10, optB88-vdW and RPBE are single points on those structures. optB88-vdW is close kin to rev-vdW-DF2, so their agreement shows little. RPBE has no dispersion, so it binds large fragments too weakly, to the slab and to each other. A star marks what is adsorbed. Energies are electronic, with no zero-point energy unless they say so. PET-MAD ran with D3 dispersion. The slab is Ir150, with its lowest 100 atoms held, in a cell of 1.61 nm² by 27.5 Å, with a dipole correction. Its k-mesh is 2×2 shifted for structures and 3×3 shifted for energies, which are extrapolated from a Gaussian smearing of 0.2 eV. Each energy had a search for lower electronic states. rev-vdW-DF2's also tested for a magnet, and the other methods have spin only where it found one. In a bond or a structure the slab's atoms are marked (s) and the layer's (l), and z is from the slab's highest atom under the layer alone. Atoms count as bonded within 1.22 times the sum of their covalent radii plus 0.1 Å, and hollows of different stacking aren't told apart. Wavenumbers are with the slab held still, so by the reduced mass the stretch of a bond to one of its atoms is too low, by up to about half where that atom is much the lighter. The layer is held still too, so the stretch of a heavy atom's bond to one of its light atoms can be several times too low. The layer's copies are spectators, and whatever the equation names is added to them. Every structure has that same count, which stay whole on the slab but are arranged anew, and its energy is taken against the layer alone, as its own search arranged it, which needn't be the lowest way. What is added can squeeze the spectators into the rest of a small cell, which can cost more than on a wide face at this coverage. Only a metal atom that is added, bare or in a complex, may bond to spectators, and not if one of its ligands is their like. Any other bond to one counts as another species, and so as another step. Whether such a layer would form, or last at a process's temperature, isn't tested here. Each reactant and product is at its lowest found, in a cell of its own with the whole layer.", "the_layer_alone_in_rev-vdW-DF2": {"copies_by_their_bonds": {"C to 1 Ir (×5)": 3}}, "search": "The learned potential PET-MAD began 18 scans and 40 guesses with the bonds half made, tried tops in 64 further arrangements of the spectators, and refined the lowest. DFT tried 3 of its lowest paths, and a lower one may exist. Moves between sites, of the spectators too, are taken to be faster than the step.", "known_errors": ["Against 15 barriers of small molecules on Ru, Rh, Ir and NiAl, derived from measurements (three are those of functionals that match molecular beams, one of them RPBE), the mean absolute error was 0.41 eV (46% of the mean size) in rev-vdW-DF2, 0.50 (55%) in r²SCAN+rVV10, 0.35 (39%) in optB88-vdW and 0.16 (18%) in RPBE. On average rev-vdW-DF2 put the 7 from the gas 0.56 eV (77%) too low, the 5 splittings on the surface 0.29 eV (31%) too low and the 3 recombinations 0.28 eV (22%) too high. In rev-vdW-DF2, 29 differences between them of over 0.2 eV (0.87 on average) were 58% off, and 86% had the right sign. So rev-vdW-DF2 missed our pass mark (0.2 eV and 25%, with differences under 50% off and 85% right in sign). RPBE met it. Trends between faces are barely tested. No measured case had a halogen, a precursor or a large ligand, or was on Mo or a silicide.", "That check is of clean faces. Among spectators only two values were checked, water's binding among O on Ru and CO's barrier to burning among O on Rh (with 0.44 of a layer, against the measured 0.5), and the mean absolute error was 0.18 eV (20% of the mean size) in rev-vdW-DF2, 0.33 (37%) in r²SCAN+rVV10, 0.18 (21%) in optB88-vdW and 0.27 (30%) in RPBE. These are too few for a pass.", "A lower arrangement may exist. A fragment that is no step's reactant has seldom had such a start.", "Of 161 random states and tops on covered faces, a search twice as long from another seed found one lower by over 0.1 eV for 29 (18%), by 1.12 eV at most, and only a higher one for 25. It found one for 1 of the 2 that had none.", "In 14 random cases with no spin in the narrower cells, VASP's r²SCAN+rVV10 gave the saddles' heights over their two ends within 0.008 eV of this program's on average (1.0% of their mean size), and 0.04 eV at worst."], "outcome": "The top is a saddle that was converged on DFT's forces, with a negative curvature along its mode. DFT relaxations from its two sides gave the structures before and after it. Those could stop at 0.05 eV/Å, so either may be a shelf and no true minimum.", "top_above_the_reactants_eV": {"covered": {"rev-vdW-DF2": 0.76, "r²SCAN+rVV10": 0.68, "optB88-vdW": 0.88, "RPBE": 1.14, "range": "0.46 eV, 53% of their mean size (0.20 eV without RPBE)"}, "clean": {"rev-vdW-DF2": 0.72, "r²SCAN+rVV10": 0.75, "optB88-vdW": 0.81, "RPBE": 0.75}}, "top_above_the_free_molecule_eV": {"covered": {"rev-vdW-DF2": 0.22, "r²SCAN+rVV10": 0.07, "optB88-vdW": 0.26, "RPBE": 1.11, "range": "1.04 eV, 251% of their mean size (0.19 eV without RPBE)", "signs": "agree"}, "clean": {"rev-vdW-DF2": 0.02, "r²SCAN+rVV10": -0.15, "optB88-vdW": 0.08, "RPBE": 0.71}}, "top_above_the_products_eV": {"covered": {"rev-vdW-DF2": 0.88, "r²SCAN+rVV10": 0.97, "optB88-vdW": 0.92, "RPBE": 0.78, "range": "0.19 eV, 21% of their mean size (0.09 eV without RPBE)"}, "clean": {"rev-vdW-DF2": 0.95, "r²SCAN+rVV10": 1.07, "optB88-vdW": 0.97, "RPBE": 0.76}}, "reaction_energy_eV": {"covered": {"rev-vdW-DF2": -0.12, "r²SCAN+rVV10": -0.29, "optB88-vdW": -0.04, "RPBE": 0.35, "range": "0.64 eV, 320% of their mean size (0.25 eV without RPBE)", "signs": "differ, but only by RPBE's"}, "clean": {"rev-vdW-DF2": -0.22, "r²SCAN+rVV10": -0.32, "optB88-vdW": -0.16, "RPBE": -0.01}}, "rise_of_the_top_from_the_clean_face_eV": {"rev-vdW-DF2": 0.21, "r²SCAN+rVV10": 0.22, "optB88-vdW": 0.18, "RPBE": 0.41, "range": "0.23 eV, 90% of their mean size (0.04 eV without RPBE)", "signs": "agree"}, "rates": {"about": "By transition-state theory, at kT/h over the highest in free energy of the top and the two sides, with no tunnelling, diffusion or count of equivalent paths. Where two fragments meet, a constant is per site, and is to be multiplied by both coverages. The adsorbate's atoms vibrate harmonically on a rigid slab, with imaginary modes and those under 50 cm⁻¹ raised to that, which understates the entropy of what is loosely bound. They leave out the layer's own vibrations and the entropy of its arrangements.", "°C": [200, 300, 400], "forward": {"rev-vdW-DF2_zero_point_change_to_the_top_eV": -0.12, "rev-vdW-DF2_prefactor_over_the_top_at_300_°C_per_s": "2.6e+11", "log10_rate_constant_per_s": {"rev-vdW-DF2": [4.6, 5.8, 6.6], "r²SCAN+rVV10": [5.5, 6.5, 7.3], "optB88-vdW": [3.4, 4.8, 5.8], "RPBE": [0.6, 2.5, 3.8], "range": [4.9, 4.0, 3.5], "range_without_RPBE": [2.1, 1.7, 1.5]}}, "backward": {"rev-vdW-DF2_zero_point_change_to_the_top_eV": -0.04, "rev-vdW-DF2_prefactor_over_the_top_at_300_°C_per_s": "1.8e+13", "log10_rate_constant_per_s": {"rev-vdW-DF2": [4.3, 5.9, 7.0], "r²SCAN+rVV10": [3.3, 5.0, 6.3], "optB88-vdW": [3.9, 5.5, 6.7], "RPBE": [5.2, 6.7, 7.7], "range": [1.9, 1.7, 1.4], "range_without_RPBE": [1.0, 0.9, 0.7]}}, "from_the_gas": {"about": "Of an ideal gas that is trapped at every collision, and then either leaves or takes this step, on 15 sites a nm². It assumes a free way to where the path begins, which may be a ready hole in the layer, so the real chance may be orders of magnitude lower.", "collisions_per_site_and_s_at_10_Pa": [14000.0, 13000.0, 12000.0], "log10_chance_per_collision_if_the_way_in_is_free": {"rev-vdW-DF2": [-5.2, -4.9, -4.6], "r²SCAN+rVV10": [-3.6, -3.5, -3.4], "optB88-vdW": [-5.6, -5.2, -4.9], "RPBE": [-14.7, -12.7, -11.3], "range": [11.1, 9.2, 7.9], "range_without_RPBE": [2.0, 1.7, 1.5]}}}, "in_rev-vdW-DF2": {"apart": {"CH3OH*": "no bond to the slab", "CH2OH*": "C to 1 Ir", "H*": "H to 1 Ir"}, "along_the_path": {"before": {"eV_against_the_top_on_the_structures_mesh": -0.76, "parting_C1–H3_Å": 1.11, "bonded": "no bond to the slab"}, "top": {"eV_against_the_top_on_the_structures_mesh": 0.0, "parting_C1–H3_Å": 1.53, "bonded": "C to 1 Ir; H to 1 Ir"}, "after": {"eV_against_the_top_on_the_structures_mesh": -0.48, "parting_C1–H3_Å": 2.39, "bonded": "C to 1 Ir; H to 3 Ir"}}, "at_the_top": {"bonds_to_the_slab_Å": {"C1–Ir(s)": [2.31], "H3–Ir(s)": [1.62]}, "own_bonds_Å": {"C1–H2": 1.1, "C1–H4": 1.1, "C1–O5": 1.39, "O5–H6": 0.99}, "bader_charge_e": 0.0, "bader_charges_e": {"C1": 0.44, "H2": 0.03, "H3": 0.04, "H4": 0.04, "O5": -1.08, "H6": 0.53}, "work_function_eV": {"the_layer_alone": 4.01, "with_it": 4.02}, "wavenumbers_cm-1": "754i 73 92 162 238 328 458 491 770 1022 1129 1170 1332 1420 2062 2908 2960 3279", "to_the_nearest_spectators_Å": ["H4–H(l) 2.26", "O5–H(l) 2.52", "H6–H(l) 2.90"], "structure_Å": "C1 0.00 0.00 2.27; H2 -0.31 0.82 2.94; H3 -0.94 0.77 1.33; H4 1.10 0.01 2.19; O5 -0.55 -1.18 2.75; H6 -0.43 -1.87 2.05; Ir(s) -0.27 0.18 -0.03; H(l) 2.67 -1.58 2.49; H(l) -2.79 -0.04 2.56; H(l) -1.59 -4.49 2.41"}}, "notes": ["CH3OH* is bound differently on the clean face (O to 1 Ir), so the two faces' values are of unlike states.", "Some of the clean face's values are from a cell of another width."], "doubts": ["The barrier to getting through the layer from the gas has no estimate here, and may be what limits this step."], "run_times": ["a search for a fragment's layers with the learned potential PET-MAD (241 atoms): 2,875 s on 16 vCPUs (AMD EPYC).", "anneals by molecular dynamics, and relaxations with a learned potential, and not DFT (189 atoms): 151 s on one shared H100.", "relaxations with a learned potential, and not DFT (189 atoms): 2 s on one shared H100.", "rev-vdW-DF2 relaxation of a slab in our DFT code, 4 runs (189 atoms): 233 to 504 s each on 16 vCPUs (AMD EPYC).", "a run of our DFT code that needed more memory, 3 runs (189 to 195 atoms): 253 to 521 s each on 16 vCPUs (AMD EPYC, Intel Xeon).", "rev-vdW-DF2 single point on a slab in our DFT code, with a search for lower electronic states, 3 runs (189 to 195 atoms): 806 to 916 s each on 32 vCPUs (AMD EPYC).", "a search for a fragment's poses with the learned potential PET-MAD (156 atoms): 362 s on 16 vCPUs (AMD EPYC).", "a search for a step's saddles with the learned potential PET-MAD, 2 runs (156 to 195 atoms): 3,540 to 3,658 s each on 16 vCPUs (Intel Xeon).", "a search for a fragment's poses among spectators with the learned potential PET-MAD (195 atoms): 1,400 s on 16 vCPUs (AMD EPYC).", "rev-vdW-DF2 search for a saddle and its ends in our DFT code, with the learned potential PET-MAD choosing the steps (195 atoms): 2,324 s on 16 vCPUs (AMD EPYC).", "r²SCAN+rVV10 single point on a slab in our DFT code, with a search for lower electronic states, 2 runs (189 to 195 atoms): 792 to 2,062 s each on 16 vCPUs (AMD EPYC, Intel Xeon).", "optB88-vdW single point on a slab in our DFT code, with a search for lower electronic states, 2 runs (189 to 195 atoms): 238 to 972 s each on 16 vCPUs (AMD EPYC, Intel Xeon).", "RPBE single point on a slab in our DFT code, with a search for lower electronic states, 2 runs (189 to 195 atoms): 256 to 339 s each on 16 vCPUs (AMD EPYC, Intel Xeon).", "rev-vdW-DF2 single point on a slab in our DFT code, with a search for lower electronic states (189 atoms): 169 s on 16 vCPUs (AMD EPYC).", "rev-vdW-DF2 force constants of an adsorbate by finite differences in our DFT code (195 atoms): 2,990 s on 16 vCPUs (Intel Xeon)."]}